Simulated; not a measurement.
{"formula": "La6Ge2SiSe3", "space_group": "C2/m", "property": "relaxed structure and formation energy", "method": {"name": "r²SCAN+rVV10", "program": "dft"}, "notes": ["A learned potential took the relaxation's first steps, and DFT finished it. No distortion of lower symmetry was looked for, except any that an order of spins or orbitals brings, so the crystal may be unstable against one.", "The hull is built from a list of measured and predicted phases of these elements, in the same method. Most of those were relaxed by a learned potential and then loosely by DFT, which in a few left the potential's cell as it was.", "A label such as La1 counts that element's sites, in the structure's order.", "Our list of phases has no other structure of this formula, so none was compared."], "caution": "Some of these results are doubtful; see the notes after them.", "values": {"formation_energy_eV_per_atom": -1.63, "energy_above_hull_meV_per_atom": 35, "cohesive_energy_eV_per_atom": 5.5, "band_gap_eV": 0.0, "states_at_fermi_level_per_eV_per_atom": 0.16, "unenhanced_sommerfeld_coefficient_mJ_per_K2_per_mol_of_atoms": 0.37, "density_g_per_cm3": 5.79, "volume_Å3_per_atom": 29.71, "magnetic_order": "none", "dimensions_of_bonding": 3, "is_polar": false, "nearest_neighbours_Å": {"La–Si": 3.05, "La–Ge": 3.06, "La–Se": 3.14}, "neighbours": {"La1": "1 Si at 3.05 Å, 2 Ge at 3.06 Å and 3 Se (2 at 3.14 and 1 at 3.15 Å)", "La2": "3 Ge at 3.06 Å and 3 Se at 3.14 Å", "La3": "2 Si at 3.05 Å, 1 Ge at 3.06 Å and 3 Se at 3.14 Å", "Ge": "6 La at 3.06 Å [octahedron]", "Si": "6 La at 3.05 Å [octahedron]", "Se1 and Se2": "6 La at 3.14 to 3.15 Å [SeLa₆ octahedron]"}, "lowest_mixture_of_other_formulas": [{"formula": "La3GeSe2", "space_group": "Immm", "share_of_atoms": 0.75, "formation_energy_eV_per_atom": -1.928, "structure_is_from": "OQMD"}, {"formula": "La4Ge3", "space_group": "I-43d", "share_of_atoms": 0.097, "formation_energy_eV_per_atom": -0.979, "structure_is_by_analogy": true}, {"formula": "La3Si4", "space_group": "Immm", "share_of_atoms": 0.097, "formation_energy_eV_per_atom": -0.801, "structure_is_from": "Alexandria"}, {"formula": "LaSi", "space_group": "Cmcm", "share_of_atoms": 0.056, "formation_energy_eV_per_atom": -0.824, "structure_is_from": "the Materials Project"}], "energy_above_that_mixture_meV_per_atom": 35}, "structure": {"cell": {"a": 19.105, "b": 4.376, "c": 8.768, "beta": 103.39}, "sites": [["La", "4i", 0.164, 0, 0.0885], ["La", "4i", 0.1688, 0, 0.5777], ["La", "4i", 0.4978, 0, 0.7563], ["Ge", "4i", 0.3334, 0, 0.6668], ["Si", "2a", 0, 0, 0], ["Se", "2c", 0, 0, 0.5], ["Se", "4i", 0.3333, 0, 0.1667]], "relaxed_in": "r²SCAN+rVV10", "before_relaxation": {"source": "a calculated one from the Alexandria database", "space_group": "C2/m", "cell": {"a": 19.137, "b": 4.384, "c": 8.785, "beta": 103.5}, "sites": [["La", "4i", 0.1641, 0, 0.0874], ["La", "4i", 0.1684, 0, 0.5786], ["La", "4i", 0.4983, 0, 0.7566], ["Ge", "4i", 0.3333, 0, 0.6668], ["Si", "2a", 0, 0, 0], ["Se", "2c", 0, 0, 0.5], ["Se", "4i", 0.3332, 0, 0.1667]]}}, "notes_on_the_results": {"notes": ["The states at the Fermi level are averaged over about 0.1 eV. Its bands overlap so little that this average may be what gives it most of them, so they and the Sommerfeld coefficient are only rough.", "Through its 3 Se, each La shares edges with 3 La, and corners with 9 La (La–Se–La 88 to 180°). That count leaves out Ge and Si.", "The formation energy is relative to double hcp La, diamond Ge, diamond Si and trigonal Se.", "No lower state came from starting with parallel spins.", "It has no gap, as the valence and conduction bands overlap, by at least 0.16 eV.", "Its bands, in r²SCAN+rVV10, touch or overlap only slightly, and that functional can close a real gap."], "on_the_method": {"known_error": "On compounds with a large volume per atom in our tests, it missed measured formation enthalpies by 0.06 eV per atom and volumes by 1.7% on average. Its competing phases and elements may have used any of our builds. Put on one zero, their energies agreed within 0.13 meV per atom in nine of ten, but about one magnetic run in fifty ended in another state."}}, "run_times": {"relaxation_and_ground_state": ["The learned potential PET-MAD, first guess at the structure, which DFT may not use (12 atoms): 13 s on 4 vCPUs (AMD EPYC).", "r²SCAN+rVV10 single point (12 atoms, 24 k-points, spin-polarised): 21 s on 4 vCPUs (AMD EPYC).", "r²SCAN+rVV10 single point, 4 runs (12 atoms): from 9 s (96 k-points, light settings) to 18 s (288 k-points) on 16 vCPUs (AMD EPYC), summing to 59 s.", "r²SCAN+rVV10 relaxation (12 atoms, 135 k-points, 5 steps): 31 s on 16 vCPUs (AMD EPYC).", "r²SCAN+rVV10 single point with band energies, 3 runs (12 atoms, 135 k-points): from 13 s (bands at 30 k-points) to 29 s (bands at 196 k-points) on 16 vCPUs (AMD EPYC), summing to 59 s.", "Together these used 42 vCPU-minutes."]}}